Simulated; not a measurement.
{"formula": "CrTiV2O6", "space_group": "R3", "property": "magnetic ordering temperature, exchange couplings and magnons", "method": {"name": "r²SCAN linear response, with a classical Monte Carlo", "program": "The DFT code and UppASD 6.0.2"}, "notes": ["The spins are turned slightly, with all the electrons free to relax, and the energy is mapped on E = −Σ J e·e over pairs of unit vectors, so a positive J favours parallel spins.", "The magnons are from linear spin-wave theory without anisotropy.", "The response leaves out the U with which the crystal was relaxed.", "The Curie–Weiss temperature is much rougher than an ordering temperature, and can have the wrong sign where couplings compete.", "A coupling's neighbours are the number of such pairs that an atom of its first site has, on average.", "An element's sites are numbered as they come in the structure.", "The remaining notes are on the crystal's structure and ground state.", "In our tests on oxides, the gap in r²SCAN with a U missed measured ones by 0.5 eV on average, and was about as often too wide as too narrow.", "r²SCAN+U can choose the wrong magnetic order, or give one to a crystal that really has none."], "caution": "Some of these results are doubtful; see the notes after them.", "values": {"neel_temperature_K": 376, "mean_field_temperature_K": 611, "curie_weiss_temperature_K": -354, "model_keeps_the_order": true, "magnon_bandwidth_meV": 135, "fastest_magnon_speed_km_per_s": 25, "slowest_magnon_speed_km_per_s": 17, "mean_spins_with_what_they_induce_μB": {"Cr": 2.84, "V2": 2.55, "V1": 1.96}, "chief_couplings": [{"pair": "Cr–V1", "distance_Å": 2.76, "neighbours": 1, "spins": "opposed", "J_meV": -9.0}, {"pair": "Cr–V1", "distance_Å": 3.45, "neighbours": 3, "spins": "parallel", "J_meV": 12.8}, {"pair": "Cr–V2", "distance_Å": 2.93, "neighbours": 3, "spins": "opposed", "J_meV": -47.5}, {"pair": "V2–V1", "distance_Å": 3.67, "neighbours": 3, "spins": "opposed", "J_meV": -3.0}, {"pair": "V2–V1", "distance_Å": 3.75, "neighbours": 3, "spins": "parallel", "J_meV": 7.2}, {"pair": "Cr–Cr", "distance_Å": 5.04, "neighbours": 6, "spins": "parallel", "J_meV": -1.2}]}, "structure": {"cell": {"a": 5.036, "c": 13.861}, "sites": [["Cr", "3a", 0, 0, 0], ["Ti", "3a", 0, 0, 0.4971], ["V", "3a", 0, 0, 0.1991], ["V", "3a", 0, 0, 0.6944], ["O", "9b", 0.0094, 0.6924, 0.5951], ["O", "9b", 0.0195, 0.3731, 0.7651]], "relaxed_in": "r²SCAN+U (U = 1 eV on Cr, 1.4 eV on Ti and 1 eV on V)", "starting_structure": "a calculated one from the Alexandria database"}, "ground_state": {"method": "r²SCAN+U", "program": "dft", "energy_above_hull_meV_per_atom": 14, "magnetic_order": "antiferromagnetic"}, "notes_on_the_results": {"notes": ["In this calculation it is an insulator, with a gap of 0.50 eV. That is judged on a k-mesh, between whose points so narrow a gap may close.", "All of one atom's couplings add up to: Cr +183, V2 +171, V1 +80.8 meV. In such a sum each counts as positive where it favours this order. The model fades them out between 7 and 14 Å, and each sum is of the faded ones, though the chief couplings are given whole. In the model, parallel spins lie 107 meV per spin above this order, with the structure held.", "In the model this order is stable against every small turn, so no spiral, canting or other order lies lower.", "The response is on a k-mesh of 196 points, with a smearing of 0.05 eV.", "With the same couplings, quantum spins that all had one S would have mean-field and Curie–Weiss temperatures (S + 1)/S times as large as these classical ones. But the model's moments differ in size, and if the real spins do too, no such factor holds.", "For Cr, Mn, Fe and Ni, r²SCAN's couplings are usually too strong (judging by Alaei et al., arXiv:2504.15764). Classical spins order too low, which partly hides that in the temperature.", "The remaining notes are on the crystal's structure and ground state.", "The crystal's relaxation began in space group P1 with 10 atoms in the primitive cell, and ended within 0.03 Å of the higher symmetry of space group R3.", "Another structure of this formula, one from our own calculations in space group R3 too but with its atoms arranged differently, lies 12 meV per atom below the crystal."]}, "run_times": {"this_property": ["r²SCAN single point (20 atoms, 81 k-points, spin-polarised, light settings): 40 s on 4 vCPUs (AMD EPYC).", "r²SCAN single point with exchange couplings (20 atoms, 196 k-points, spin-polarised): 6.9 min on 16 vCPUs (Intel Xeon).", "UppASD, classical Heisenberg Monte Carlo temperature scan with the model's ground state and spin waves (6 spins and 1,074 couplings per cell, supercells of some thousands of spins): 3.2 min on 2 vCPUs (AMD EPYC).", "Together these used 2.0 vCPU-hours."]}}